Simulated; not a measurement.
{"formula": "Ba2Ag3In4Sn", "space_group": "P-4m2", "property": "optical response and colour of a metal", "method": {"name": "r²SCAN", "program": "dft", "known_error": "In our tests on 21 metals, its reflectance near 633 nm missed the measured one by 4 percentage points in the median, but by 19 to 28 in copper, TiN and AuAl₂, and in an earlier test by 38 in VN."}, "notes": ["The spectrum is that of independent particles, without local fields or spin–orbit coupling. The free electrons' damping isn't calculated, but taken as 0.1 eV. The transitions between bands are smeared by 0.1 eV, and their lifetimes, which would smooth peaks and dips, are left out.", "A reflectance is a flat surface's at normal incidence, and the colour is that of its mirror reflection in daylight. They and ε are means over polarisations. The film is free-standing and has that mean ε, and the sunlight is AM1.5G. The sphere is far smaller than the wavelength, and a value for a range is a mean over photon energy.", "r²SCAN puts the filled d bands of Ag too high, so any transitions from them begin too low, in a true metal by some tenths of an eV.", "The lowest plasmon is taken as the first energy at which ε₁ rises through zero with an ε₂ under 2, or under 5 if that zero is sharp. The strongest peak of energy loss can lie far higher. Over 8 eV ε₁ often grazes zero, so the plasmon can be many eV wide, and another zero could have counted. Its energy hasn't been tested against measurement."], "structure": {"cell": {"a": 4.776, "c": 12.102}, "sites": [["Ba", "2g", 0, 0.5, 0.254], ["Ag", "1a", 0, 0, 0], ["Ag", "2g", 0, 0.5, 0.6295], ["In", "1c", 0.5, 0.5, 0.5], ["In", "1d", 0, 0, 0.5], ["In", "2g", 0, 0.5, 0.8596], ["Sn", "1b", 0.5, 0.5, 0]], "relaxed_in": "r²SCAN", "starting_structure": "a calculated one from the Alexandria database"}, "values": {"unscreened_plasma_energy_of_free_electrons_eV": 4.27, "least_unscreened_plasma_energy_over_polarisations_eV": 3.01, "polarisation_of_plasmon_and_onset": "across c", "lowest_plasmon_eV": 10.28, "interband_onset_eV": null, "reflectance_percent": {"450 nm": 52, "550 nm": 54, "633 nm": 56, "650 nm": 56}, "permittivity_at_633_nm": {"ε1": -5.4, "ε2": 16}, "interband_ε2": {"0.5 eV": 78, "0.75 eV": 47, "1 eV": 23, "1.25 eV": 17, "1.5 eV": 19, "2 eV": 16, "3 eV": 11, "5 eV": 5.0}, "plasmonic_quality_−ε1/ε2_at_633_nm": 0.33, "colour_CIELAB": {"L*": 79, "a*": 1, "b*": 2, "C*": 2}, "sunlight_absorbed_by_an_opaque_piece_percent": 38, "daylight_through_a_10_nm_film_percent": 30, "width_of_hyperbolic_range_eV": 0.0, "absorption_of_a_small_sphere_in_water_um2_per_um3": {"400 to 700 nm": 19, "700 to 1350 nm": 6.8}, "mean_interband_ε2_from_800_to_2500_nm": 34}, "ground_state": {"method": "r²SCAN", "program": "dft", "energy_above_hull_meV_per_atom": 40, "magnetic_order": "none"}, "notes_on_the_results": {"notes": ["The free electrons' plasma energy is 4.27 eV (4.8 across c and 3.0 along c). The plasmon is given for light polarised across c, where the crystal conducts best. With the transitions between bands, the lowest plasmon lies at 10.28 eV, where that polarisation's ε₁ rises through zero and ε₂, with the free electrons' part, is 0.75.", "For light polarised across c, the ε₂ of the transitions between bands is already over 1 at 0.3 eV, the lowest energy that is looked at, so no onset is given. A clear window, in which it stays under 1 just above the plasmon, is looked for only where the plasmon lies under 5 eV.", "At 633 nm, by axis, ε is −8.1 + 19i across c and 0.16 + 11i along c. Depending on the polarisation, it reflects 63% across c and 43% along c, a contrast of 20 points.", "The absorption of a small sphere of it in water has no strong, clear peak between 0.5 and 5 eV, but rises to 99 μm² per μm³ by 5 eV. The sphere's plasmon needs ε₁ near −3.5 and a small ε₂.", "From 1.95 eV to 3.33 eV, ε₁ is negative for one polarisation and positive for another, and that is the widest of several such stretches. But to count as hyperbolic it has to be larger in size than ε₂ in both, and no such range is 0.05 eV wide. Within that stretch it comes nearest at 2.28 eV, where ε is −6.9 + 13i across c and 2.1 + 12i along c."]}, "run_times": {"this_property": ["r²SCAN single point with independent-particle optics (10 atoms, 256 k-points, 128-point k-mesh for the optics, 160 bands, k·p interpolation between the k-points): 1.9 min on 4 vCPUs (AMD EPYC)."]}}